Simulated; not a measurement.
{"formula": "CsAuNpTe3", "space_group": "Cmcm", "property": "refractive index and optical absorption", "method": {"name": "r²SCAN+rVV10 by independent particles, moved to HSE06's gap, without excitons, local fields, phonons or spin–orbit coupling", "program": "dft", "known_error": "We have no test on magnets, and in our tests on 54 other crystals with direct gaps over 1.2 eV, it missed the refractive index measured below the gap by 3% on average."}, "notes": ["Spin–orbit coupling, which is left out, splits a partly filled f shell, and may change the gap and this spectrum markedly.", "The onsets share the error of HSE06's gap. We have no test on such magnets, and in our tests on four magnetic dioxides of actinides HSE06 missed the measured gap by 0.3 eV on average.", "The remaining notes are on the crystal's structure and ground state.", "A partly filled 5f shell has several states in r²SCAN, and a calculation can end in one that is up to 0.1 eV per atom above the lowest, with another gap and another ranking of the magnetic orders.", "The ground state's moments on neptunium are the spins alone, without the orbital moments that spin–orbit coupling brings. The real moments on neptunium, and their order, may be quite different, or they may vanish.", "With moments on an open 5f shell, the gap in r²SCAN+rVV10 was typically one to two thirds of HSE06's in our tests, both without spin–orbit coupling, which may narrow them.", "r²SCAN+rVV10 can choose the wrong magnetic order, or give one to a crystal that really has none."], "caution": "The crystal's structure or ground state is in some doubt; see the notes after the results.", "values": {"refractive_index_at_long_wavelengths": 2.9, "electronic_permittivity": 8.43, "refractive_index_at_589_nm": 3.0, "refractive_index_at_589_nm_by_polarisation": {"along a": 3.35, "along b": 2.74, "along c": 3.07}, "birefringence_at_long_wavelengths": 0.506, "birefringence_at_589_nm": 0.61, "abbe_number": null, "onset_of_direct_absorption_at_1_per_μm_eV": 1.51, "onset_above_band_gap_eV": 0.45, "onset_of_direct_absorption_at_10_per_μm_eV": 1.64, "direct_absorption_at_589_nm_per_μm": 17, "efficiency_of_an_ideal_solar_cell_0.5_μm_thick_by_direct_absorption_percent": 20.5}, "structure": {"cell": {"a": 4.411, "b": 16.692, "c": 11.406}, "sites": [["Cs", "4c", 0, 0.2502, 0.25], ["Au", "4c", 0, 0.5385, 0.25], ["Np", "4a", 0, 0, 0], ["Te", "4c", 0, 0.9362, 0.25], ["Te", "8f", 0, 0.3747, 0.5464]], "relaxed_in": "r²SCAN+rVV10", "starting_structure": "a calculated one from the Open Quantum Materials Database"}, "ground_state": {"method": "r²SCAN+rVV10", "program": "dft", "energy_above_hull_meV_per_atom": 0, "magnetic_order": "antiferromagnetic", "kind_of_order_is_decided_in_this_method": false}, "notes_on_the_results": {"notes": ["Every transition is moved up by 0.66 eV, which makes the least direct gap 1.30 eV, as in HSE06. The band gap in HSE06 is 1.06 eV, and without phonons nothing is absorbed between the two.", "The transition across r²SCAN+rVV10's least direct gap is forbidden or nearly so: its Kane energy 2|p|²/m is under 0.01 eV. The first transition at that point whose mean Kane energy is 1 eV or more lies 1.96 eV higher.", "Some polarisation reaches 1 per μm at 1.47 eV, and at 1.55 eV all of them do, a spread of 0.08 eV. By axis, it is first reached at 1.47 eV along a, 1.55 eV along b and 1.54 eV along c.", "Up to 8 eV, the mean ε₂, smoothed by 0.1 eV, has peaks of 5.5 at 1.9 eV, 9.0 at 4.2 eV and 7.0 at 6.4 eV.", "Light of 589 nm lies above the direct gap, so the index there is the real part of a complex one, which we haven't tested and which can change fast with the wavelength. The mean index doesn't rise from 656 nm to 486, where it is 3.09 and 2.81, so it has no Abbe number.", "Sunlight (AM1.5G) offers 45.2 mA/cm² above the band gap of 1.06 eV, of which a film 500 nm thick on a mirror, with no reflection at its front, absorbs 29.5 by direct transitions. With only the radiative loss of a perfect absorber with that gap, a film's efficiency would be 20.5%. That is as uncertain as the absorption near the edge.", "The shift exceeds the gap that it corrects, so the strength of the absorption near the edge is uncertain. Where that absorption is strong, the index is uncertain too, even at long wavelengths. In a magnet one shift for all transitions is crude, and those within an ion's own shell, which colour many such crystals, are missing. With Np, spin–orbit coupling could lower the edge by anything from almost nothing to about 1.2 eV, and no value from this spectrum is corrected for that. If p, d or f levels of Au, Np and Te form a band edge, spin–orbit coupling mixes them, which can brighten a weak or forbidden transition, though not one that parity forbids, and can shrink the spread between polarisations. r²SCAN+rVV10 misplaces the f levels of Np, so the transitions from or to them are unreliable.", "The remaining notes are on the crystal's structure and ground state.", "The magnetic order is undecided, since the states that were compared may fill their orbitals differently.", "In rougher runs, whose k-points may differ, another magnetic order lies only 1.3 meV per Np above the one that is given, and has a gap in r²SCAN+rVV10 that is about 0.3 eV narrower.", "An earlier run with moments ended about 21 meV per atom below the ground state that is given, in a state of the electrons that the final runs didn't find again. So the crystal's energy is probably too high by about that, and the differences between its magnetic orders are in doubt.", "The ground state's band edges weren't searched for again with spin–orbit coupling, so its gap with that may be too wide."]}, "run_times": {"this_property": ["HSE06 single point with band energies, 2 runs (24 atoms, 8 k-points, bands at 6 k-points, spin-polarised): 28 to 51 min each on 32 vCPUs (Intel Xeon).", "PBEsol+U single point (24 atoms, 4 k-points, spin-polarised): 2.1 min on 4 vCPUs (Intel Xeon).", "PBEsol+U single point (24 atoms, 4 k-points, spin-polarised): 2.9 min on 16 vCPUs (Intel Xeon).", "PBEsol+U search for the lowest filling of the orbitals (24 atoms, 4 k-points, spin-polarised, light settings): 4.8 min on 4 vCPUs (Intel Xeon).", "r²SCAN+rVV10 single point with independent-particle optics (24 atoms, 60 k-points, 191 empty bands, k·p interpolation between the k-points, spin-polarised): 2.7 h on 32 vCPUs (Intel Xeon).", "r²SCAN+rVV10 single point with independent-particle optics (24 atoms, 60 k-points, 1 k-point for the optics, 88 empty bands, spin-polarised): 5.6 min on 16 vCPUs (Intel Xeon).", "Together these used 131 vCPU-hours."]}}